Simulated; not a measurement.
{"formula": "MnPt7Sb2", "space_group": "I4/mmm", "property": "relaxed structure and formation energy", "method": {"name": "r²SCAN", "program": "our DFT code", "known_error": "On magnetic metals in our tests, it missed measured formation enthalpies by 0.08 eV per atom and volumes by 2% on average. Its competing phases and elements may have used any of our builds. Put on one zero, their energies agreed within 0.13 meV per atom in nine of ten, but about one magnetic run in fifty ended in another state."}, "notes": ["A learned potential took the relaxation's first steps, and DFT finished it. No distortion of lower symmetry was looked for, except any that an order of spins or orbitals brings, so the crystal may be unstable against one.", "The values with spin–orbit coupling rest on a further run, with no atom moved and the spins started along c. All the others leave it out. In our tests on six compounds, our DFT code and VASP differed by 0.01 eV per atom on average in the coupling's effect on the formation energy.", "The hull is built from a list of measured and predicted phases of these elements, in the same method. Most of those were relaxed by a learned potential and then loosely by DFT, which in a few left the potential's cell as it was.", "In our tests the cohesive energies of 22 transition metals missed by 0.4 eV per atom on average, and a compound carries its elements' errors in proportion.", "The states at the Fermi level are averaged over about 0.1 eV.", "A label such as Pt1 counts that element's sites, in the structure's order.", "The formation energy is relative to antiferromagnetic δ-Mn (lower in r²SCAN than its usual form), fcc Pt and rhombohedral Sb.", "Our list of phases has no other structure of this formula, so none was compared.", "r²SCAN can give a metal moments that are too large, or that the real one lacks, and can choose the wrong order."], "caution": "Some of these results are doubtful; see the notes after them.", "values": {"formation_energy_eV_per_atom": -0.406, "energy_above_hull_meV_per_atom": 12, "cohesive_energy_eV_per_atom": 5.21, "band_gap_eV": 0.0, "states_at_fermi_level_per_eV_per_atom": 0.44, "unenhanced_sommerfeld_coefficient_mJ_per_K2_per_mol_of_atoms": 1.03, "density_g_per_cm3": 15.7, "volume_Å3_per_atom": 17.6, "magnetic_order": "antiferromagnetic", "kind_of_order_is_decided_in_this_method": false, "net_moment_μB_per_formula_unit": 0.0, "formation_energy_with_spin_orbit_eV_per_atom": -0.364, "band_gap_with_spin_orbit_eV": 0.0, "states_at_fermi_level_with_spin_orbit_per_eV_per_atom": 0.44, "dimensions_of_bonding": 3, "is_polar": false, "nearest_neighbours_Å": {"Pt–Sb": 2.69, "Mn–Pt": 2.78, "Pt–Pt": 2.78}, "neighbours": {"Mn": "12 Pt (8 at 2.78 and 4 at 2.79 Å) [cuboctahedron]", "Pt1": "8 Pt at 2.78 Å and 4 Mn at 2.79 Å [cuboctahedron]", "Pt2": "4 Sb at 2.72 Å and 4 Pt at 2.79 Å", "Pt3": "2 Sb at 2.69 Å, 2 Mn at 2.78 Å and 6 Pt (2 at 2.78 and 4 at 2.79 Å)", "Sb": "8 Pt (4 at 2.69 and 4 at 2.72 Å) [distorted cube]"}, "shortest_distances_of_other_pairs_Å": {"Mn–Mn": 3.94, "Sb–Sb": 3.94}, "lowest_mixture_of_other_formulas": [{"formula": "MnPt5Sb", "space_group": "P4/mmm", "share_of_atoms": 0.7, "formation_energy_eV_per_atom": -0.452, "structure_is_from": "OQMD"}, {"formula": "Pt5Sb2", "space_group": "Cmcm", "share_of_atoms": 0.175, "formation_energy_eV_per_atom": -0.302, "structure_is_by_analogy": true}, {"formula": "Pt3Sb2", "space_group": "R32", "share_of_atoms": 0.125, "formation_energy_eV_per_atom": -0.387, "structure_is_from": "our own calculations"}], "energy_above_that_mixture_meV_per_atom": 12}, "structure": {"cell": {"a": 3.94, "c": 22.672}, "sites": [["Mn", "2a", 0, 0, 0], ["Pt", "2b", 0, 0, 0.5], ["Pt", "4d", 0, 0.5, 0.25], ["Pt", "8g", 0, 0.5, 0.0867], ["Sb", "4e", 0, 0, 0.3328]], "relaxed_in": "r²SCAN", "before_relaxation": {"source": "a calculated one from the Alexandria database", "space_group": "I4/mmm", "cell": {"a": 3.962, "c": 22.876}, "sites": [["Mn", "2a", 0, 0, 0], ["Pt", "2b", 0, 0, 0.5], ["Pt", "4d", 0, 0.5, 0.25], ["Pt", "8g", 0, 0.5, 0.0861], ["Sb", "4e", 0, 0, 0.333]]}}, "notes_on_the_results": {"notes": ["The relaxed crystal is itself among the listed phases, one from Alexandria.", "The magnetic order is undecided, since the lowest states are too close to rank with confidence."]}, "run_times": {"relaxation_and_ground_state": ["The learned potential PET-OMat, first guess at the structure, which DFT may not use (10 atoms): 10 s on 4 vCPUs (AMD EPYC).", "Our DFT code, r²SCAN single point, 3 runs (10 atoms, spin-polarised): from 11 s (49 k-points) to 24 s (392 k-points, light settings) on 4 vCPUs (AMD EPYC), summing to 52 s.", "Our DFT code, r²SCAN single point, 7 runs (spin-polarised): from 13 s (20 atoms, 128 k-points, light settings) to 50 s (40 atoms, 64 k-points, light settings) on 16 vCPUs (AMD EPYC), summing to 3.0 min.", "Our DFT code, r²SCAN relaxation, 2 runs (spin-polarised): 16 s (10 atoms, 256 k-points, 5 steps) and 67 s (20 atoms, 392 k-points, 4 steps) on 16 vCPUs (AMD EPYC).", "Our DFT code, r²SCAN single point with band energies (20 atoms, 392 k-points, bands at 77 k-points, spin-polarised): 56 s on 16 vCPUs (AMD EPYC).", "Our DFT code, r²SCAN single point with density of states (20 atoms, 98 k-points, 784-point k-mesh for the density of states, spin-polarised): 37 s on 16 vCPUs (AMD EPYC).", "Our DFT code, r²SCAN+SOC single point with density of states (20 atoms, 98 k-points, 784-point k-mesh for the density of states): 94 s on 16 vCPUs (AMD EPYC).", "Together these used 2.1 vCPU-hours."]}}